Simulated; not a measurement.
{"formula": "SrAgP", "space_group": "P6_3/mmc", "property": "surface energy and band edges", "of": {"face": "(0 0 0 1)", "termination": "half a plane of Sr, with AgP at 2.08 Å beneath it as cut"}, "method": {"name": "r²SCAN on a slab, with HSE06 for the band edges that are marked so", "program": "dft", "known_error": "In our tests on ten faces, ionisation energies were on average 0.4 eV off in HSE06 and 0.8 in r²SCAN, and up to 1.1 and 1.7 too low (MgO), and seven faces' affinities 0.3 and 0.4 eV off on average, and up to 0.9 and 1.2; the surface energy is untested."}, "notes": ["Those differ slightly, which adds to the error of any difference between the runs, and can by itself fail a check.", "The band edges given are the crystal's own.", "The surface stress is rough: in our test on one face of a metal, it went from 0.8 to 1.9 N/m with the mesh and the thickness.", "The cut leaves half of one plane on each side, and a face that ends in a whole plane can have very different values.", "The cut breaks 17.8 Sr–P (3.29 Å) bonds per nm², besides 17.8 Sr–Ag (3.29 Å) contacts, for the two new faces together.", "The slab is bare and stoichiometric. A learned potential (PET-OMat) chose its cut and starting positions, from which r²SCAN relaxed it, with its middle held. A reconstruction may have been missed."], "caution": "Some of these results are doubtful; see the notes after them.", "values": {"surface_energy_J_per_m2": 0.98, "ionisation_energy_eV": 1.38, "electron_affinity_eV": 0.79, "ionisation_energy_hse06_eV": 1.3, "electron_affinity_hse06_eV": 0.41, "work_function_eV": 1.65, "gap_at_face_eV": 0.0, "tensile_surface_stress_averaged_over_directions_N_per_m": 0.1, "outer_atoms_move_out_from_slab_middle_A": {"Sr": -0.39}}, "structure": {"cell": {"a": 4.407, "c": 8.321}, "sites": [["Sr", "2a", 0, 0, 0], ["Ag", "2c", "1/3", "2/3", 0.25], ["P", "2d", "1/3", "2/3", 0.75]], "relaxed_in": "r²SCAN", "starting_structure": "a measured one from the Crystallography Open Database", "slab": {"atoms": 36, "thickness_A": 25.0, "surface_cell": {"a": 4.41, "b": 7.63, "gamma": 90.0}}}, "ground_state": {"method": "r²SCAN", "program": "dft", "energy_above_hull_meV_per_atom": 0, "magnetic_order": "none"}, "notes_on_the_results": {"notes": ["The ionisation energy lies outside the usual range, so it may be wrong.", "The face has states of its own at the Fermi level. Moments or a larger reconstruction could open a gap and lower the energy.", "In the slab's middle the Fermi level lies 0.3 eV under the crystal's gap. In a thick crystal, charge would pass between the face and the inside and bend the bands, so the ionisation energy and the affinity may be too low by about as much.", "HSE06 was run on a mesh that is coarse for a slab with no gap, so its band edges are less sure.", "The remaining notes are on the crystal's structure and ground state.", "At its size, the gap in r²SCAN is typically 20 to 40% too narrow, by our tests, and can be under half the real one."]}, "run_times": {"this_property": ["The learned potential PET-OMat, first guess at the structure, which DFT may not use (6 atoms): 21 s on 4 vCPUs (AMD EPYC).", "The learned potential PET-OMat, screening and relaxations of candidate slabs, 3 runs (at most 128 atoms): from 26 s (1 face) to 3.5 min (13 faces) on 16 vCPUs (AMD EPYC), summing to 5.0 min.", "r²SCAN relaxation in a fixed cell, 7 runs (cell with vacuum): from 19 s (24 atoms, 15 k-points, 5 steps) to 90 s (84 atoms, 9 k-points, 4 steps) on 16 vCPUs (AMD EPYC), summing to 5.5 min.", "r²SCAN single point, 6 runs: from 15 s (30 atoms, 21 k-points, cell with vacuum) to 76 s (84 atoms, 12 k-points, cell with vacuum) on 16 vCPUs (AMD EPYC), summing to 3.6 min.", "r²SCAN single point, 4 runs: from 15 s (6 atoms, 252 k-points) to 39 s (30 atoms, 8 k-points, cell with vacuum) on 4 vCPUs (AMD EPYC), summing to 95 s.", "r²SCAN single point with band energies, 2 runs (cell with vacuum): 51 s (42 atoms, 21 k-points, bands at 21 k-points) and 2.7 min (84 atoms, 12 k-points, bands at 17 k-points) on 16 vCPUs (AMD EPYC).", "r²SCAN single point with band energies, 2 runs (6 atoms, bands at 1 k-point): 7 s (144 k-points) and 7 s (196 k-points) on 4 vCPUs (AMD EPYC).", "HSE06 single point with band energies (6 atoms, 144 k-points, bands at 1 k-point): 11 s on 16 vCPUs (AMD EPYC).", "HSE06 single point, 2 runs (cell with vacuum): 7.4 min (24 atoms, 15 k-points) and 21 min (30 atoms, 8 k-points) on 16 vCPUs (AMD EPYC).", "HSE06 single point (60 atoms, 4 k-points, cell with vacuum): 87 min on 32 vCPUs (AMD EPYC).", "r²SCAN single point, 2 runs (cell with vacuum): 31 s (24 atoms, 28 k-points) and 2.1 min (36 atoms, 104 k-points) on 16 vCPUs (AMD EPYC).", "r²SCAN single point (24 atoms, 15 k-points, cell with vacuum): 44 s on 4 vCPUs (AMD EPYC).", "Together these used 60 vCPU-hours.", "These runs were for 3 cuts of its faces together."]}}